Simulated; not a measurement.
{"formula": "CoRh2Al4", "space_group": "P4/mmm", "property": "plasma frequency and Fermi velocity", "method": {"name": "r²SCAN", "program": "The DFT code and BoltzTraP2 26.3.1", "known_error": "In our tests on 28 metals, its plasma frequencies missed the measured ones by 13% in the median and were mostly too high, most of all in the magnets Fe and FeSn, at 1.7 and 2.6 times the measured."}, "notes": ["BoltzTraP2 interpolated the bands from 1662 irreducible k-points. The sums over the Fermi surface are at 300 K, without spin–orbit coupling. The plasma frequency is Drude's, unscreened. All electrons are taken to have one mean free path λ, which isn't calculated. Correlations that make electrons heavier are left out.", "These are the figures of the magnetic order that is given, and can change much with that order.", "The remaining notes are on the crystal's structure and ground state.", "r²SCAN puts the magnetic metals Cr, Fe and Co too low in energy beside many of their compounds, so one that has been made can seem unstable, most of all where that element is among its competing phases.", "r²SCAN can give a metal moments that are too large, or that the real one lacks, and can choose the wrong order."], "structure": {"cell": {"a": 4.152, "c": 5.759}, "sites": [["Co", "1a", 0, 0, 0], ["Rh", "1b", 0, 0, 0.5], ["Rh", "1c", 0.5, 0.5, 0], ["Al", "4i", 0, 0.5, 0.2517]], "relaxed_in": "r²SCAN", "starting_structure": "a calculated one from the Alexandria database"}, "values": {"plasma_frequency_eV": 4.7, "rms_fermi_velocity_1e5_m_per_s": 5.63, "resistivity_times_mean_free_path_1e-16_ohm_m2": 13.4, "lowest_plasma_frequency_eV": 3.76, "highest_plasma_frequency_eV": 5.11, "resistivity_times_mean_free_path_along_best_axis_1e-16_ohm_m2": 11.8, "resistivity_times_mean_free_path_along_worst_axis_1e-16_ohm_m2": 18.9}, "ground_state": {"method": "r²SCAN", "program": "dft", "energy_above_hull_meV_per_atom": 60, "magnetic_order": "antiferromagnetic"}, "notes_on_the_results": {"notes": ["The plasma frequency is 5.11 eV in the ab plane and 3.76 along c, with a root mean square of 4.70. On their own k-mesh, these sums have 0.38 states per eV and atom at the Fermi level.", "The resistivity times λ is 11.8 × 10⁻¹⁶ Ω m² in the ab plane and 18.9 along c, with a harmonic mean of 13.4."]}, "run_times": {"this_property": ["r²SCAN single point with band energies, 12 runs (14 atoms, 432 k-points, spin-polarised): from 14 s (bands at 48 k-points) to 41 s (bands at 320 k-points) on 16 vCPUs (AMD EPYC), summing to 5.2 min.", "BoltzTraP2, band interpolation and Boltzmann transport, 5 runs (14 atoms): from 10 s (10 bands, 48 irreducible k-points) to 34 s (12 bands, 1,662 irreducible k-points) on 4 vCPUs (AMD EPYC), summing to 85 s.", "Together these used 90 vCPU-minutes."]}}